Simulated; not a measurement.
{"formula": "BiSeCl", "space_group": "Pnma", "property": "band gap", "method": {"name": "HSE06, without phonons or spin–orbit coupling, but for the values that name the coupling", "program": "dft", "known_error": "In our tests on 56 compounds of Tl, Pb or Bi, HSE06 without spin–orbit coupling missed the measured gap by 0.5 eV on average, and was usually too wide."}, "notes": ["HSE06's band edges were sought on its k-mesh, at points where the ground state's bands lie at or near their edges, and where its own levels pointed to a narrower gap. So a place that symmetry doesn't fix is usually taken from those bands, and is only rough.", "The change that spin–orbit coupling makes to the gap is from HSE06 made self-consistent with it.", "In our tests on 16 gaps under 4 eV, HSE06 with the coupling was 0.2 eV narrower than measured on average, and it can be 1 eV narrower in an ionic crystal.", "Coordinates of k are in the reciprocal axes of the conventional cell."], "values": {"band_gap_eV": 2.53, "gap_type": "indirect, but nearly direct", "valence_top_at": "zone-boundary point k = (0.5, 0, 0.5)", "conduction_bottom_at": "near k = (0.4, 0, 0.3)", "least_direct_gap_eV": 2.54, "least_direct_gap_at": "near k = (0.4, 0, 0.3)", "band_gap_with_spin_orbit_eV": 1.83, "gap_type_with_spin_orbit": "direct, or nearly so", "least_direct_gap_with_spin_orbit_eV": 1.83}, "structure": {"cell": {"a": 8.21, "b": 4.203, "c": 9.238}, "sites": [["Bi", "4c", 0.1891, 0.25, 0.0913], ["Se", "4c", 0.0291, 0.25, 0.83], ["Cl", "4c", 0.148, 0.25, 0.4324]], "relaxed_in": "r²SCAN+rVV10", "starting_structure": "a calculated one from the Materials Project"}, "ground_state": {"method": "r²SCAN+rVV10", "program": "dft", "energy_above_hull_meV_per_atom": 0, "band_gap_eV": 2.15, "band_gap_with_spin_orbit_eV": 1.49, "magnetic_order": "none"}, "notes_on_the_results": {"notes": ["At their nearest, the two edges' k-points lie 0.15 Å⁻¹ apart."]}, "run_times": {"this_property": ["HSE06 single point with band energies, 2 runs (12 atoms): 13 s (12 k-points, bands at 1 k-point) and 27 s (32 k-points, bands at 3 k-points) on 16 vCPUs (AMD EPYC).", "HSE06+SOC single point with band energies (12 atoms, 12 k-points, bands at 1 k-point): 97 s on 16 vCPUs (AMD EPYC).", "Together these used 37 vCPU-minutes."]}}